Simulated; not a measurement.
{"formula": "Mg3RuPt12", "space_group": "P4/mmm", "property": "altermagnetism and spin splitting", "method": {"name": "r²SCAN", "program": "dft", "known_error": "Its classing of a given order agreed with a second analysis for all 137 antiferromagnets in our tests, so it is as sure as the calculated order and structure."}, "notes": ["The values leave out spin–orbit coupling.", "The remaining notes are on the crystal's structure and ground state.", "The magnetic orders were compared without spin–orbit coupling, which is strong on Ru, and can change which is lowest.", "r²SCAN can give a metal moments that are too large, or that the real one lacks, and can choose the wrong order."], "caution": "The crystal's structure or ground state is in some doubt; see the notes after the results.", "structure": {"cell": {"a": 3.92, "c": 15.762}, "sites": [["Mg", "1a", 0, 0, 0], ["Mg", "2g", 0, 0, 0.2482], ["Ru", "1b", 0, 0, 0.5], ["Pt", "1c", 0.5, 0.5, 0], ["Pt", "1d", 0.5, 0.5, 0.5], ["Pt", "2h", 0.5, 0.5, 0.2502], ["Pt", "4i", 0, 0.5, 0.1247], ["Pt", "4i", 0, 0.5, 0.3758]], "relaxed_in": "r²SCAN", "starting_structure": "a calculated one from the Alexandria database"}, "values": {"is_altermagnet": false, "largest_spin_moment_within_a_sphere_μB": 1.94}, "ground_state": {"method": "r²SCAN", "program": "dft", "energy_above_hull_meV_per_atom": 13, "magnetic_order": "antiferromagnetic", "kind_of_order_is_decided_in_this_method": false}, "notes_on_the_results": {"notes": ["In the calculated order, spins are parallel out to 15.68 Å, and opposed in all of the Ru–Ru pairs at 15.76 Å and in none at 16.16 Å. The real crystal's pattern can be another.", "It isn't an altermagnet, since a translation takes one spin's atoms to the other's, which makes the two spins' bands the same at every k-point. None of the orders that were searched is one.", "The remaining notes are on the crystal's structure and ground state.", "The magnetic order is undecided, since the lowest states are too close to rank with confidence."]}}